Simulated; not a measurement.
{"formula": "Na4Pm3PuS8", "space_group": "R-3m", "property": "refractive index and optical absorption", "method": {"name": "r²SCAN by independent particles, moved to HSE06's gap, without excitons, local fields, phonons or spin–orbit coupling", "program": "our DFT code", "known_error": "We have no test on magnets or with 4f electrons held in the core, and in our tests on 54 other crystals with direct gaps over 1.2 eV, it missed the refractive index measured below the gap by 3% on average."}, "notes": ["Spin–orbit coupling, which is left out, splits a partly filled f shell, and may change the gap and this spectrum markedly.", "The onsets share the error of HSE06's gap. We have no test on such magnets, and in our tests on four magnetic dioxides of actinides HSE06 missed the measured gap by 0.3 eV on average.", "Coordinates of k are in the reciprocal axes of the conventional cell.", "The remaining notes are on the crystal's structure and ground state.", "Pm is calculated as trivalent, with its 4f electrons held in the core, so their moment and levels are left out. Its PAW file is pslibrary's, regenerated with an added f projector that was set by agreement with VASP.", "A partly filled 5f shell has several states in r²SCAN, and a calculation can end in one that is up to 0.1 eV per atom above the lowest, with another gap and another ranking of the magnetic orders.", "r²SCAN puts the filled 5f levels of plutonium too high and the empty ones too low, so the real gap may be much wider than r²SCAN's.", "With spin–orbit coupling a gap in r²SCAN is usually too narrow, so it needn't be nearer the real one than the gap without.", "The ground state's values with spin–orbit coupling are our DFT code's without it, plus the changes that VASP finds in r²SCAN, since our DFT code can't add it with our PAW files that hold 4f electrons in the core.", "r²SCAN can choose the wrong magnetic order, or give one to a crystal that really has none."], "caution": "Some of these results are doubtful; see the notes after them.", "values": {"refractive_index_at_long_wavelengths": 2.18, "electronic_permittivity": 4.76, "refractive_index_at_589_nm": 2.29, "refractive_index_at_589_nm_by_polarisation": {"across c": 2.35, "along c": 2.16}, "birefringence_at_long_wavelengths": 0.15, "birefringence_at_589_nm": 0.201, "abbe_number": null, "onset_of_direct_absorption_at_1_per_μm_eV": 2.61, "onset_above_band_gap_eV": 0.29, "onset_of_direct_absorption_at_10_per_μm_eV": 3.98, "direct_absorption_at_589_nm_per_μm": 0, "efficiency_of_an_ideal_solar_cell_0.5_μm_thick_by_direct_absorption_percent": 9.8}, "structure": {"cell": {"a": 8.184, "c": 19.879}, "sites": [["Na", "3a", 0, 0, 0], ["Na", "9e", 0.5, 0, 0], ["Pm", "9d", 0.5, 0, 0.5], ["Pu", "3b", 0, 0, 0.5], ["S", "6c", 0, 0, 0.2449], ["S", "18h", 0.1661, 0.8339, 0.5776]], "relaxed_in": "r²SCAN", "starting_structure": "a calculated one from the Alexandria database"}, "ground_state": {"method": "r²SCAN", "program": "our DFT code", "energy_above_hull_meV_per_atom": 0, "magnetic_order_without_4f_moments": "ferromagnetic", "kind_of_order_is_decided_in_this_method": false}, "notes_on_the_results": {"notes": ["Every transition is moved up by 1.36 eV, which makes the least direct gap 2.33 eV, as in HSE06. That is also its band gap. The calculated cell is nearly 4 copies of a smaller one, whose bands it folds together, so the least direct gap here may be an indirect gap of that smaller cell.", "The transition across r²SCAN's least direct gap, at a point near k = (0.27, 0.36, 0.48) in this cell's folded zone, is forbidden or nearly so: its Kane energy 2|p|²/m is under 0.01 eV. No transition at that point up to 3.0 eV higher has a mean Kane energy of 1 eV.", "Some polarisation reaches 1 per μm at 2.51 eV, and at 3.03 eV all of them do, a spread of 0.52 eV. By axis, it is first reached at 2.53 eV across c and 2.67 eV along c. In between, the strongest absorption falls back to 0.87 per μm, at 2.59 eV.", "Up to 9 eV, the mean ε₂, smoothed by 0.1 eV, has peaks of 6.0 at 5.5 eV and 8.6 at 8.0 eV.", "The mean index rises by 0.1148 from 656 to 486 nm, for an Abbe number of 11.2, which doesn't count, since the crystal absorbs at or near those wavelengths.", "Sunlight (AM1.5G) offers 8.5 mA/cm² above the band gap of 2.33 eV, of which a film 500 nm thick on a mirror, with no reflection at its front, absorbs 5.3. With only the radiative loss of a perfect absorber with that gap, a film's efficiency would be 9.8%. That is as uncertain as the absorption near the edge.", "The shift exceeds the gap that it corrects, so the strength of the absorption near the edge is uncertain. Where that absorption is strong, the index is uncertain too, even at long wavelengths. In a magnet one shift for all transitions is crude, and those within an ion's own shell, which colour many such crystals, are missing. Its magnetic order, with its orbitals, has less symmetry than the given structure, and so adds to any difference between polarisations. Domains, or warmth, would average that part out. With Pu, spin–orbit coupling could lower the edge by anything from almost nothing to about 1.2 eV, and no value from this spectrum is corrected for that. If p, d or f levels of Pu form a band edge, spin–orbit coupling mixes them, which can brighten a weak or forbidden transition, though not one that parity forbids, and can shrink the spread between polarisations. The 4f electrons of Pm are held in the core, so every transition from or to them is missing, and the real crystal can absorb light below these onsets. r²SCAN misplaces the f levels of Pu, so the transitions from or to them are unreliable.", "The order of its spins splits polarisations that the given structure makes alike, so the spread of the onsets is unsure, and the birefringence may owe something to that order.", "The remaining notes are on the crystal's structure and ground state.", "The ground state's moments on plutonium are the spins alone, without the orbital moments that spin–orbit coupling brings. The real moments on plutonium, and their order, may be quite different, or they may vanish.", "The magnetic order is undecided, since the lowest states are too close to rank with confidence. The spins lie 8.1 Å or more apart and hardly couple, so they would be paramagnetic at all but the lowest temperatures.", "The ground state's band edges weren't searched for again with spin–orbit coupling, so its gap with that may be too wide."]}, "run_times": {"this_property": ["Our DFT code, HSE06 single point with band energies, 2 runs (16 atoms, 3×3×3 k-mesh, bands at 9 k-points, spin-polarised): 5.9 to 17 min each on 16 vCPUs.", "Our DFT code, PBEsol+U single point, 3 runs (16 atoms, 6 k-points, spin-polarised): 6 to 37 s each on 4 vCPUs (AMD EPYC), summing to 56 s.", "Our DFT code, PBEsol+U search for the lowest filling of the orbitals (16 atoms, 6 k-points, spin-polarised, light settings): 30 s on 4 vCPUs (AMD EPYC).", "Our DFT code, r²SCAN single point with independent-particle optics, 2 runs (16 atoms, 120 k-points, spin-polarised): 73 s (1 k-point for the optics, 51 empty bands) and 5.4 min (98 empty bands, k·p interpolation between the k-points) on 16 vCPUs.", "Together these used 8.0 vCPU-hours."]}}